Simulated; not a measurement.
{"formula": "SrBi2SnO6", "space_group": "R3", "property": "infrared spectrum", "method": {"name": "r²SCAN, from the harmonic vibrations at Γ and the Born charges", "program": "dft", "known_error": "In our tests of r²SCAN on 200 measured infrared and Raman lines of 41 crystals, half of the frequencies were within 1.6% and nine in ten within 7%, soft ones worst, but no intensity was compared with a measurement."}, "notes": ["By symmetry, the optical modes are 9A + 9E, seen in both Raman and infrared spectra.", "Only a few kinds of bond are examined in naming a mode's motion, so it may also stretch others.", "The lines are at their harmonic, transverse frequencies. Stability away from Γ wasn't calculated. Intensities are areas, averaged over directions and for a mole of the formula as it's written. A relative one has the largest as 100. Brackets give the direction of the field that is absorbed. Only the main shares of the kinetic energy are given.", "r²SCAN can greatly overstate the polar distortion of a salt of Pb or Bi, and the frequencies and the static permittivity may then be well off.", "The values leave out spin–orbit coupling.", "The remaining notes are on the crystal's structure and ground state.", "With spin–orbit coupling a gap in r²SCAN is usually too narrow, so it needn't be nearer the real one than the gap without."], "caution": "Some of these results are doubtful; see the notes after them.", "values": {"infrared_active_lines": 18, "strongest_line_cm-1": 270, "its_intensity_km_per_mol": 2103, "total_intensity_km_per_mol": 9518, "highest_polar_longitudinal_frequency_cm-1": 594, "lines": [{"frequency_cm-1": 73, "symmetry": "E (⊥ c)", "relative_intensity": 29, "raman_active": true, "kinetic_energy": "Bi 77%"}, {"frequency_cm-1": 100, "symmetry": "A (∥ c)", "relative_intensity": 0, "raman_active": true, "kinetic_energy": "Bi 73%"}, {"frequency_cm-1": 129, "symmetry": "E (⊥ c)", "relative_intensity": 34, "raman_active": true, "kinetic_energy": "Bi 51%, Sn 18%, O 16%"}, {"frequency_cm-1": 132, "symmetry": "A (∥ c)", "relative_intensity": 15, "raman_active": true, "kinetic_energy": "Bi 33%, Sr 30%, O 22%"}, {"frequency_cm-1": 173, "symmetry": "A (∥ c)", "relative_intensity": 37, "raman_active": true, "kinetic_energy": "Sr 43%, O 37%"}, {"frequency_cm-1": 178, "symmetry": "E (⊥ c)", "relative_intensity": 42, "raman_active": true, "kinetic_energy": "Sr 65%, O 18%"}, {"frequency_cm-1": 226, "symmetry": "A (∥ c)", "relative_intensity": 3, "raman_active": true, "kinetic_energy": "O 64%, Sn 20%"}, {"frequency_cm-1": 234, "symmetry": "E (⊥ c)", "relative_intensity": 15, "raman_active": true, "kinetic_energy": "O 86%"}, {"frequency_cm-1": 263, "symmetry": "A (∥ c)", "relative_intensity": 0, "raman_active": true, "kinetic_energy": "O 94%"}, {"frequency_cm-1": 270, "symmetry": "E (⊥ c)", "relative_intensity": 100, "raman_active": true, "kinetic_energy": "O 74%, Sn 23%"}, {"frequency_cm-1": 308, "symmetry": "E (⊥ c)", "relative_intensity": 31, "raman_active": true, "kinetic_energy": "O 94%"}, {"frequency_cm-1": 308, "symmetry": "A (∥ c)", "relative_intensity": 69, "raman_active": true, "kinetic_energy": "O 70%, Sn 26%"}, {"frequency_cm-1": 376, "symmetry": "E (⊥ c)", "relative_intensity": 26, "raman_active": true, "kinetic_energy": "O 98%"}, {"frequency_cm-1": 434, "symmetry": "E (⊥ c)", "relative_intensity": 7, "raman_active": true, "kinetic_energy": "O 97%", "motion": "stretches Sn–O"}, {"frequency_cm-1": 463, "symmetry": "A (∥ c)", "relative_intensity": 13, "raman_active": true, "kinetic_energy": "O 97%"}, {"frequency_cm-1": 503, "symmetry": "E (⊥ c)", "relative_intensity": 31, "raman_active": true, "kinetic_energy": "O 94%", "motion": "stretches Sn–O"}, {"frequency_cm-1": 537, "symmetry": "A (∥ c)", "relative_intensity": 0, "raman_active": true, "kinetic_energy": "O 98%"}, {"frequency_cm-1": 592, "symmetry": "A (∥ c)", "relative_intensity": 0, "raman_active": true, "kinetic_energy": "O 100%", "motion": "stretches Sn–O"}]}, "structure": {"cell": {"a": 6.002, "c": 15.032}, "sites": [["Sr", "3a", 0, 0, 0], ["Bi", "3a", 0, 0, 0.2215], ["Bi", "3a", 0, 0, 0.7227], ["Sn", "3a", 0, 0, 0.5153], ["O", "9b", 0.0041, 0.4045, 0.7881], ["O", "9b", 0.0768, 0.6665, 0.281]], "relaxed_in": "r²SCAN", "starting_structure": "a calculated one from the Alexandria database"}, "ground_state": {"method": "r²SCAN", "program": "dft", "energy_above_hull_meV_per_atom": 87, "magnetic_order": "none"}, "notes_on_the_results": {"notes": ["The Born charges, as means over directions and each element's atoms, are 2.58 for Sr, 4.53 for Bi, 3.87 for Sn and −2.59 for O. A line's dipole needn't follow from the mean Born charges, since their principal values run from −4.03 to −1.47 for O.", "In this method a strain lowers the structure's energy, so it is mechanically unstable, and these values are for it undistorted.", "The remaining notes are on the crystal's structure and ground state.", "Without spin–orbit coupling, a wide gap in r²SCAN of an oxide of Bi is typically within about 10% of the measured edge of absorption."]}, "run_times": {"this_property": ["r²SCAN DFPT Γ-point phonons, permittivity and Born charges with their ground state (10 atoms, 4×4×4 k-mesh, further k-points of its own for the field's response): 18 s on 16 vCPUs (AMD EPYC)."]}}